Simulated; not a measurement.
{"formula": "Ga2Se3", "space_group": "P6_122", "property": "orbital make-up of the electronic states", "method": {"name": "r²SCAN+rVV10, with Löwdin's projections of the states", "program": "our DFT code", "known_error": "In our tests on 61 crystals, our DFT code and VASP agreed within 0.05 eV on a centre and 1 point on a share nine times in ten, but another choice of orbitals often changes a share by 10 to 60% of itself, and typically moves a centre by 0.1 eV, or by 0.3 for an early metal's d and 0.7 for a metal's p."}, "notes": ["Our DFT code projects the states on free atoms' orbitals, made orthogonal by Löwdin's method, and our own script averages over energy, so counts and shares are approximate.", "A shell's centre is the mean energy of the middle 80% of its filled states, over all its element's atoms, and its marks are the means around their 10% and 90% points. Its count includes its share of the bonds, so a formally empty shell has one too.", "Energies are from the valence-band top, and states are counted down to −17 eV. A shell may have gaps between its marks, so its centre is a mean and needn't be a level. Weight in a distant band can pull a mark far out, and the centre too.", "The shares of the highest filled and the lowest empty state are means over any states that are degenerate with them. Those within 0.3 eV can differ, since a flatter band nearby can outweigh that state.", "The rest of the states lies in shells that aren't named, such as most elements' outer s, or in no orbital, as between the atoms.", "These states are calculated without spin–orbit coupling, which would split Se 4p.", "The remaining notes are on the crystal's structure and ground state.", "The gap in r²SCAN+rVV10 is typically 20 to 30% too narrow, by our tests."], "caution": "The crystal's structure or ground state is in some doubt; see the notes after the results.", "structure": {"cell": {"a": 6.699, "c": 19.153}, "sites": [["Ga", "12c", 0.0078, 0.3139, 0.0279], ["Se", "6a", 0.6453, 0, 0], ["Se", "12c", 0.0449, 0.3512, 0.1572]], "relaxed_in": "r²SCAN+rVV10", "starting_structure": "a guess, made by putting other elements into another crystal's structure, and relaxing or resizing it with learned potentials"}, "values": {"filled_shells": {"Ga 4s": {"electrons_per_atom": 1.0, "centre_eV": -7.24, "lower_mark_eV": -13.7, "upper_mark_eV": -4.3}, "Ga 4p": {"electrons_per_atom": 1.7, "centre_eV": null, "lower_mark_eV": null, "upper_mark_eV": -1.8}, "Se 4p": {"electrons_per_atom": 4.4, "centre_eV": -2.72, "lower_mark_eV": -6.0, "upper_mark_eV": -0.9}}, "shares_within_0.3_eV_of_the_valence_band_top_percent": {"Se 4p": 97, "Ga 4p": 1, "Ga 4s": 1, "the rest": 1}, "shares_within_0.3_eV_of_the_conduction_band_bottom_percent": {"Ga 4s": 39, "Se 4p": 32, "Ga 4p": 19, "the rest": 10}, "shares_of_the_highest_filled_state_percent": {"Se 4p": 98, "the rest": 1}, "shares_of_the_lowest_empty_state_percent": {"Ga 4s": 48, "Se 4p": 26, "Ga 4p": 6, "the rest": 19}}, "ground_state": {"method": "r²SCAN+rVV10", "program": "our DFT code", "energy_above_hull_meV_per_atom": 34, "magnetic_order": "none"}, "notes_on_the_results": {"notes": ["Part of Ga 4p lies far down, among the s bands, which pull its lower mark down to −13.3 eV, and can pull its centre too, which comes out at −5.77 eV, so neither is given as a value.", "The remaining notes are on the crystal's structure and ground state.", "The crystal lies 34 meV per atom above another structure of this formula, a measured one (COD 2020137) in space group Cc."]}, "run_times": {"this_property": ["Our DFT code, r²SCAN+rVV10 single point with density of states (30 atoms, 75 k-points, 300-point k-mesh for the density of states): 2.7 min on 16 vCPUs (Intel Xeon)."]}}